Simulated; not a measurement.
{"formula": "CsCo2InCl8", "space_group": "R-3", "property": "altermagnetism and spin splitting", "method": {"name": "r²SCAN+U+rVV10 (U = 2.3 eV on Co)", "program": "dft", "known_error": "Its classing of a given order agreed with a second analysis for all 137 antiferromagnets in our tests, so it is as sure as the calculated order and structure."}, "notes": ["These values belong to the calculated collinear order, which may well not be the real one, and another order would have others.", "The remaining notes are on the crystal's structure and ground state.", "In our tests on five chlorides and bromides, the gap in r²SCAN with a U was up to 1.5 eV too narrow.", "r²SCAN+U+rVV10 can choose the wrong magnetic order, or give one to a crystal that really has none."], "caution": "The crystal's structure or ground state is in some doubt; see the notes after the results.", "values": {"is_altermagnet": false, "largest_spin_moment_within_a_sphere_μB": 2.56}, "structure": {"cell": {"a": 6.305, "c": 27.314}, "sites": [["Cs", "3a", 0, 0, 0], ["Co", "6c", 0, 0, 0.2452], ["In", "3b", 0, 0, 0.5], ["Cl", "6c", 0, 0, 0.3259], ["Cl", "18f", 0.017, 0.336, 0.5534]], "relaxed_in": "r²SCAN+U+rVV10 (U = 2.3 eV on Co)", "starting_structure": "a calculated one from the Alexandria database"}, "ground_state": {"method": "r²SCAN+U+rVV10", "program": "dft", "energy_above_hull_meV_per_atom": 61, "magnetic_order": "antiferromagnetic", "kind_of_order_is_decided_in_this_method": false}, "notes_on_the_results": {"notes": ["In the calculated order, spins are opposed in all of the Co–Co pairs at 5.63 Å and in all at 6.03 Å. The real crystal's pattern can be another.", "It isn't an altermagnet, since an inversion takes one spin's atoms to the other's, which makes the two spins' bands the same at every k-point. None of the orders that were searched is one.", "The remaining notes are on the crystal's structure and ground state.", "The magnetic order is undecided, since the lowest states are too close to rank with confidence.", "The gap depends on the order: in r²SCAN+U+rVV10 and on the same k-points, another state, with a net moment of 6.0 μB per formula unit, has a gap that is 0.19 eV narrower."]}}